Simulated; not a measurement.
{"material": "Zn(0001) on TiSi(001) (FeB structure)", "family": "metal films on silicides and a germanide", "design": {"metal": "Zn(0001)", "substrate": "TiSi(001)"}, "interface": "Zn(0001) on TiSi(001) (FeB structure)", "metal_structure": "hcp", "model": "A clean film on a clean face, at 0 K. It is strained to a common cell with at least six of its atoms to a layer, and never to a smaller one or a multiple of that, even where the two lattices match, so it usually meets the face at many different sites. The work of adhesion is the work to part them, or twice the metal's surface energy if that is less. The contact angle follows from it by the Young–Dupré equation.", "method": "r²SCAN+rVV10 with PAW at 450 eV, in the DFT code. The learned potential PET-MAD searched for the face's reconstruction and the film's placing, and DFT relaxed the lowest that it found, with the ceramic's lower half held and the film's outer layers rigid. There is no dipole correction. Each material's crystal and surface energy, and an insulator's band edges, were calculated once beforehand, and aren't among this design's timed runs.", "check_against_measurements": {"summary": "No measurement of wetting was found for these crystals, so the values are unchecked. On insulating oxides and halides, the same method's changes were 0.73 J/m² off, against 0.84 for predicting none.", "properties": {}}, "caution": "Some of these results are doubtful; see the notes after them.", "work_of_adhesion_J_per_m2": 1.15, "work_to_part_J_per_m2": 2.01, "work_to_part_before_sides_relax_J_per_m2": 2.93, "work_to_part_by_PET_MAD_J_per_m2": 1.83, "given_back_as_sides_relax_J_per_m2": {"film": 0.68, "ceramic": 0.24}, "contact_angle_degrees": 0, "metal_surface_energy_J_per_m2": 0.58, "ceramic_surface_energy_mean_of_both_faces_J_per_m2": 2.23, "first_layer_above_highest_ceramic_atom_angstrom": 1.89, "first_layer_to_nearest_ceramic_atom": {"Zn–Ti": {"least_angstrom": 2.66, "mean_angstrom": 2.93, "film_atoms": 12, "film_atoms_near_the_least": 10, "near_means_within_angstrom": 0.35}, "Zn–Si": {"least_angstrom": 2.4, "mean_angstrom": 2.86, "film_atoms": 12, "film_atoms_near_the_least": 7, "near_means_within_angstrom": 0.35}}, "in_the_top_angstrom_of_a_cell_of_the_bare_face": "2 Si and 1 Ti", "area_angstrom2": 70.6, "film_principal_strains": [0.0514, -0.0566], "angle_as_laid_between_film_shortest_in_plane_bond_and_face_shortest_repeat_degrees": 0.0, "k_mesh": [4, 3, 1], "crystals": ["TiSi is indexed in Pnma, with a = 6.490 Å, b = 3.627 Å, c = 4.982 Å, as DFT relaxed it. It started from the Materials Project's entry mp-7092, which PET-MAD relaxed first."], "structure_relaxed_by_PET_MAD": {"cell_angstrom": [[-6.49, 3.627, 0.0], [-6.49, -7.255, 0.0], [0.0, 0.0, 29.003]], "elements": ["Ti", "Ti", "Ti", "Si", "Si", "Si", "Si", "Si", "Si", "Ti", "Ti", "Ti", "Ti", "Ti", "Ti", "Si", "Si", "Si", "Si", "Si", "Si", "Ti", "Ti", "Ti", "Ti", "Ti", "Ti", "Si", "Si", "Si", "Si", "Si", "Si", "Ti", "Ti", "Ti", "Ti", "Ti", "Ti", "Si", "Si", "Si", "Si", "Si", "Si", "Ti", "Ti", "Ti", "Zn", "Zn", "Zn", "Zn", "Zn", "Zn", "Zn", "Zn", "Zn", "Zn", "Zn", "Zn", "Zn", "Zn", "Zn", "Zn", "Zn", "Zn", "Zn", "Zn", "Zn", "Zn", "Zn", "Zn", "Zn", "Zn", "Zn", "Zn", "Zn", "Zn", "Zn", "Zn", "Zn", "Zn", "Zn", "Zn", "Zn", "Zn", "Zn", "Zn", "Zn", "Zn", "Zn", "Zn", "Zn", "Zn", "Zn", "Zn"], "positions_angstrom": [[-11.623, -2.719, 5.613], [-5.133, 0.908, 5.613], [-5.133, -2.719, 5.613], [-9.939, -0.906, 5.5], [-9.939, -4.533, 5.5], [-3.449, -0.906, 5.5], [-6.763, -0.906, 6.439], [-6.763, -4.533, 6.439], [-6.763, 2.721, 6.439], [-8.629, -2.72, 6.701], [-2.139, 0.908, 6.701], [-8.629, 0.908, 6.701], [-4.405, -4.534, 7.97], [-10.895, -4.534, 7.97], [-4.405, -0.906, 7.97], [-6.224, -6.348, 8.013], [-6.224, 0.907, 8.013], [-6.224, -2.72, 8.013], [-9.45, -2.72, 9.078], [-2.959, 0.907, 9.078], [-2.959, -2.72, 9.078], [-7.632, -0.907, 9.159], [-7.632, -4.534, 9.159], [-1.141, -0.907, 9.159], [-11.83, -2.713, 10.449], [-5.332, 0.904, 10.434], [-5.341, -2.73, 10.444], [-10.014, -0.904, 10.534], [-10.017, -4.535, 10.542], [-3.524, -0.91, 10.534], [-6.763, -0.911, 11.558], [-6.784, -4.537, 11.583], [-6.757, 2.724, 11.57], [-8.582, -2.714, 11.658], [-2.089, 0.895, 11.685], [-8.562, 0.907, 11.665], [-4.354, -4.499, 12.958], [-10.836, -4.556, 12.979], [-4.337, -0.924, 12.958], [-6.183, -6.341, 12.992], [-6.153, 0.897, 12.959], [-6.209, -2.726, 12.987], [-9.466, -2.698, 14.072], [-2.921, 0.86, 14.17], [-2.925, -2.694, 14.106], [-7.641, -0.888, 14.076], [-7.672, -4.514, 14.193], [-1.046, -0.952, 14.146], [-16.597, -2.242, 16.7], [-13.353, -0.554, 16.739], [-11.893, 1.144, 15.285], [-16.314, -4.663, 15.98], [-14.161, -2.939, 16.329], [-11.891, -2.362, 15.274], [-9.911, -0.819, 15.832], [-14.275, -6.369, 16.339], [-12.266, -4.603, 16.501], [-9.518, -3.472, 16.413], [-13.985, 1.959, 16.655], [-18.44, -3.218, 15.26], [-17.058, -3.878, 18.681], [-14.929, -2.138, 18.743], [-12.542, -0.543, 19.063], [-10.678, 0.828, 17.763], [-14.839, -4.906, 18.573], [-12.724, -3.231, 18.807], [-10.609, -1.804, 18.13], [-8.46, -0.268, 18.781], [-12.656, -6.12, 18.724], [-17.055, -0.794, 18.763], [-14.849, 0.643, 18.807], [-12.66, 2.084, 18.882], [-16.307, -2.17, 21.132], [-14.143, -0.658, 21.132], [-11.98, 0.853, 21.132], [-16.307, -4.89, 21.132], [-14.143, -3.379, 21.132], [-11.98, -1.868, 21.132], [-9.816, -0.356, 21.132], [-14.143, -6.1, 21.132], [-11.98, -4.588, 21.132], [-9.816, -3.077, 21.132], [-14.143, 2.062, 21.132], [-18.47, -3.681, 21.132], [-17.028, -3.58, 23.503], [-14.864, -2.069, 23.503], [-12.701, -0.558, 23.503], [-10.537, 0.954, 23.503], [-14.864, -4.79, 23.503], [-12.701, -3.278, 23.503], [-10.537, -1.767, 23.503], [-8.374, -0.255, 23.503], [-12.701, -5.999, 23.503], [-17.028, -0.86, 23.503], [-14.864, 0.651, 23.503], [-12.701, 2.163, 23.503]]}, "structure_relaxed_by_DFT": {"cell_angstrom": [[-6.49, 3.627, 0.0], [-6.49, -7.255, 0.0], [0.0, 0.0, 29.003]], "elements": ["Ti", "Ti", "Ti", "Si", "Si", "Si", "Si", "Si", "Si", "Ti", "Ti", "Ti", "Ti", "Ti", "Ti", "Si", "Si", "Si", "Si", "Si", "Si", "Ti", "Ti", "Ti", "Ti", "Ti", "Ti", "Si", "Si", "Si", "Si", "Si", "Si", "Ti", "Ti", "Ti", "Ti", "Ti", "Ti", "Si", "Si", "Si", "Si", "Si", "Si", "Ti", "Ti", "Ti", "Zn", "Zn", "Zn", "Zn", "Zn", "Zn", "Zn", "Zn", "Zn", "Zn", "Zn", "Zn", "Zn", "Zn", "Zn", "Zn", "Zn", "Zn", "Zn", "Zn", "Zn", "Zn", "Zn", "Zn", "Zn", "Zn", "Zn", "Zn", "Zn", "Zn", "Zn", "Zn", "Zn", "Zn", "Zn", "Zn", "Zn", "Zn", "Zn", "Zn", "Zn", "Zn", "Zn", "Zn", "Zn", "Zn", "Zn", "Zn"], "positions_angstrom": [[-11.623, -2.719, 5.613], [-5.133, 0.908, 5.613], [-5.133, -2.719, 5.613], [-9.939, -0.906, 5.5], [-9.939, -4.533, 5.5], [-3.449, -0.906, 5.5], [-6.763, -0.906, 6.439], [-6.763, -4.533, 6.439], [-6.763, 2.721, 6.439], [-8.629, -2.72, 6.701], [-2.139, 0.908, 6.701], [-8.629, 0.908, 6.701], [-4.405, -4.534, 7.97], [-10.895, -4.534, 7.97], [-4.405, -0.906, 7.97], [-6.224, -6.348, 8.013], [-6.224, 0.907, 8.013], [-6.224, -2.72, 8.013], [-9.45, -2.72, 9.078], [-2.959, 0.907, 9.078], [-2.959, -2.72, 9.078], [-7.632, -0.907, 9.159], [-7.632, -4.534, 9.159], [-1.141, -0.907, 9.159], [-11.836, -2.71, 10.456], [-5.335, 0.908, 10.444], [-5.345, -2.725, 10.451], [-10.014, -0.901, 10.54], [-10.012, -4.533, 10.55], [-3.521, -0.911, 10.537], [-6.766, -0.906, 11.557], [-6.799, -4.53, 11.582], [-6.763, 2.721, 11.564], [-8.599, -2.702, 11.662], [-2.104, 0.892, 11.681], [-8.578, 0.91, 11.673], [-4.363, -4.494, 12.949], [-10.834, -4.553, 12.976], [-4.332, -0.916, 12.955], [-6.218, -6.343, 12.969], [-6.177, 0.904, 12.954], [-6.23, -2.718, 12.98], [-9.472, -2.697, 14.084], [-2.916, 0.872, 14.182], [-2.932, -2.693, 14.126], [-7.647, -0.879, 14.093], [-7.673, -4.506, 14.213], [-1.053, -0.952, 14.178], [-16.562, -2.203, 16.652], [-13.305, -0.547, 16.706], [-11.864, 1.167, 15.262], [-16.279, -4.636, 15.991], [-14.15, -2.93, 16.375], [-11.906, -2.449, 15.215], [-9.976, -0.83, 15.815], [-14.295, -6.41, 16.351], [-12.284, -4.631, 16.515], [-9.58, -3.411, 16.436], [-13.991, 1.926, 16.64], [-18.425, -3.207, 15.234], [-17.064, -3.811, 18.647], [-14.921, -2.115, 18.773], [-12.566, -0.542, 19.029], [-10.67, 0.851, 17.781], [-14.882, -4.93, 18.578], [-12.737, -3.248, 18.77], [-10.584, -1.776, 18.2], [-8.453, -0.279, 18.768], [-12.68, -6.093, 18.791], [-17.08, -0.831, 18.722], [-14.849, 0.63, 18.786], [-12.651, 2.098, 18.869], [-16.314, -2.184, 21.089], [-14.151, -0.672, 21.089], [-11.988, 0.839, 21.089], [-16.314, -4.904, 21.089], [-14.151, -3.393, 21.089], [-11.988, -1.882, 21.089], [-9.824, -0.37, 21.089], [-14.151, -6.114, 21.089], [-11.988, -4.602, 21.089], [-9.824, -3.091, 21.089], [-14.151, 2.048, 21.089], [-18.478, -3.695, 21.089], [-17.036, -3.594, 23.459], [-14.872, -2.083, 23.459], [-12.709, -0.572, 23.459], [-10.545, 0.94, 23.459], [-14.872, -4.804, 23.459], [-12.709, -3.292, 23.459], [-10.545, -1.781, 23.459], [-8.382, -0.269, 23.459], [-12.709, -6.013, 23.459], [-17.036, -0.874, 23.459], [-14.872, 0.638, 23.459], [-12.709, 2.149, 23.459]]}, "work_of_adhesion_is_capped": "The calculated work to part is larger than the metal's own work of cohesion, so the work of adhesion is the latter. The work to part is the interface's, and a margin of under about 0.1 J/m² doesn't settle which would break first.", "notes_on_the_results": {"warnings": ["The first layer has been pulled out of shape. For 1 of its 12 Zn, the nearest atom of the film's other layers is 3.71 Å away, against 2.78 Å as it was laid. Parting the film just behind that layer wasn't calculated."]}, "run_times": ["search of a film's placings with PET-MAD (96 atoms): 99 s on 16 vCPUs (AMD EPYC).", "r²SCAN+rVV10 relaxation of a slab, 5 runs (48 to 96 atoms): 94 to 517 s each on 16 vCPUs (AMD EPYC, Intel Xeon)."]}